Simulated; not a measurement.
{"formula": "SrRuOsO6", "space_group": "P312", "property": "band gap", "method": {"name": "HSE06, without phonons or spin–orbit coupling", "program": "dft", "known_error": "In our one test on a magnet of a 4d or 5d metal HSE06's gap was about 2 eV wider than the measured one, and in 44 magnetic insulators of 3d metals it missed by 0.7 eV on average."}, "notes": ["The least direct gap is taken within one spin.", "HSE06's band edges were sought on its k-mesh, at points where the ground state's bands lie at or near their edges, and where its own levels pointed to a narrower gap. So a place that symmetry doesn't fix is usually taken from those bands, and is only rough.", "Spin–orbit coupling, which is left out, may change this gap.", "Coordinates of k are in the reciprocal axes of the conventional cell.", "The remaining notes are on the crystal's structure and ground state.", "The magnetic orders were compared without spin–orbit coupling, which is strong on Ru and Os, and can change which is lowest.", "r²SCAN can choose the wrong magnetic order, or give one to a crystal that really has none."], "caution": "Some of these results are doubtful; see the notes after them.", "structure": {"cell": {"a": 5.25, "c": 5.231}, "sites": [["Sr", "1a", 0, 0, 0], ["Ru", "1d", "1/3", "2/3", 0.5], ["Os", "1f", "2/3", "1/3", 0.5], ["O", "6l", 0.3797, 0.0025, 0.3002]], "relaxed_in": "r²SCAN", "starting_structure": "a calculated one from the Alexandria database"}, "values": {"band_gap_eV": 1.33, "gap_type": "indirect", "valence_top_at": "near k = (0.67, −0.33, 0.03)", "conduction_bottom_at": "Γ", "least_direct_gap_eV": 1.47, "least_direct_gap_at": "near k = (0.67, −0.33, 0.03)", "band_gap_with_spin_orbit_eV": null}, "ground_state": {"method": "r²SCAN", "program": "dft", "energy_above_hull_meV_per_atom": 0, "band_gap_eV": 0.37, "band_gap_with_spin_orbit_eV": 0.45, "magnetic_order": "ferrimagnetic"}, "notes_on_the_results": {"notes": ["Both edges belong to the spin of the negative moments.", "HSE06 can hold up moments and open a false gap in a compound of a 4d or 5d metal that is really a metal, as many ruthenates and molybdates are.", "HSE06 with spin–orbit coupling isn't set up here for magnets. The change that the coupling makes in r²SCAN would leave a gap of 1.42 eV, but what it does to this partly filled shell there needn't hold in HSE06."]}, "run_times": {"this_property": ["HSE06 single point with band energies (9 atoms, 4×4×4 k-mesh, bands at 5 k-points, spin-polarised): 44 s on 16 vCPUs (Intel Xeon)."]}}